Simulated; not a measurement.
{"formula": "C9H13NO6S", "space_group": "P2_1", "property": "refractive index and optical absorption", "method": {"name": "r²SCAN+rVV10 by independent particles, moved to HSE06's gap, without excitons, local fields, phonons or spin–orbit coupling", "program": "dft", "known_error": "In our tests on three crystals of molecules or rare-gas atoms the refractive index was 6 to 9% too high, partly because their relaxed cells are denser than the measured ones."}, "notes": ["Local fields, which are strong in a molecule or a molecular ion, would lower the index most along its bonds, and can halve the birefringence, though they hardly changed a carbonate's.", "The onsets rest on HSE06's gap, which is too narrow in such crystals, and leave out excitons, which lower a real edge and so take back much of that error, or reverse it. In our two tests, that gap lay 0.3 and 0.4 eV above the measured edge of absorption.", "The remaining notes are on the crystal's structure and ground state.", "In a crystal of molecules, the gap in r²SCAN+rVV10 was typically 35 to 45% narrower than by G₀W₀ in our tests."], "values": {"refractive_index_at_long_wavelengths": 1.67, "electronic_permittivity": 2.79, "refractive_index_at_589_nm": 1.7, "refractive_index_at_589_nm_by_polarisation": {"along b": 1.58, "nearly perpendicular to the bc plane": 1.7, "at 3° from c": 1.8}, "birefringence_at_long_wavelengths": 0.191, "birefringence_at_589_nm": 0.216, "abbe_number": 32, "onset_of_direct_absorption_at_1_per_μm_eV": 5.36, "onset_above_band_gap_eV": 0.02, "onset_of_direct_absorption_at_10_per_μm_eV": 5.38, "direct_absorption_at_589_nm_per_μm": 0, "efficiency_of_an_ideal_solar_cell_0.5_μm_thick_by_direct_absorption_percent": 0.0}, "structure": {"cell": {"a": 6.366, "b": 7.543, "c": 11.476, "beta": 94.21}, "sites": [["C", "2a", 0.0593, 0, 0.4625], ["C", "2a", 0.0673, 0.0361, 0.5814], ["C", "2a", 0.0888, 0.1326, 0.1959], ["C", "2a", 0.2188, 0.9935, 0.2691], ["C", "2a", 0.2253, 0.2843, 0.1605], ["C", "2a", 0.2328, 0.0325, 0.3979], ["C", "2a", 0.2509, 0.1066, 0.636], ["C", "2a", 0.4171, 0.1001, 0.4549], ["C", "2a", 0.4265, 0.1383, 0.5733], ["H", "2a", 0.0379, 0.6843, 0.7544], ["H", "2a", 0.0673, 0.5105, 0.3685], ["H", "2a", 0.0837, 0.4458, 0.581], ["H", "2a", 0.1017, 0.9789, 0.0456], ["H", "2a", 0.1248, 0.4649, 0.8883], ["H", "2a", 0.0777, 0.6449, 0.9666], ["H", "2a", 0.141, 0.8656, 0.2531], ["H", "2a", 0.383, 0.8968, 0.954], ["H", "2a", 0.376, 0.983, 0.2374], ["H", "2a", 0.3982, 0.7591, 0.0547], ["H", "2a", 0.4088, 0.4625, 0.2202], ["H", "2a", 0.4311, 0.6938, 0.3836], ["H", "2a", 0.447, 0.6249, 0.5945], ["O", "2a", 0.0619, 0.1119, 0.8295], ["O", "2a", 0.2507, 0.3187, 0.059], ["O", "2a", 0.2778, 0.3675, 0.7812], ["O", "2a", 0.2982, 0.8249, 0.003], ["O", "2a", 0.3172, 0.3674, 0.2512], ["O", "2a", 0.4464, 0.0937, 0.8444], ["N", "2a", 0.0087, 0.5506, 0.9118], ["S", "2a", 0.2549, 0.1743, 0.7837]], "relaxed_in": "r²SCAN+rVV10", "starting_structure": "a measured one from the Crystallography Open Database"}, "ground_state": {"method": "r²SCAN+rVV10", "program": "dft", "energy_above_hull_meV_per_atom": 149, "magnetic_order": "none"}, "notes_on_the_results": {"notes": ["Every transition is moved up by 0.83 eV, which makes the least direct gap 5.36 eV, as in HSE06. The band gap in HSE06 is 5.34 eV, and without phonons nothing is absorbed between the two.", "The transition across r²SCAN+rVV10's least direct gap, at Γ, is allowed: its Kane energy 2|p|²/m is 1.07 eV, as a mean over polarisations.", "The polarisations' onsets lie close together: their spread, from where one reaches 1 per μm to where all do, is 0.03 eV.", "Up to 12 eV, the mean ε₂, smoothed by 0.1 eV, has peaks of 4.3 at 5.5 eV, 3.1 at 6.3 eV and 1.5 at 8.1 eV."]}, "run_times": {"this_property": ["HSE06 single point with band energies (60 atoms, 12 k-points, bands at 7 k-points): 73 s on 16 vCPUs (Intel Xeon).", "r²SCAN+rVV10 single point with independent-particle optics (60 atoms, 36 k-points, 18-point k-mesh for the optics, 234 bands, k·p interpolation between the k-points): 48 s on 16 vCPUs (Intel Xeon).", "r²SCAN+rVV10 single point with independent-particle optics (60 atoms, 36 k-points, 1 k-point for the optics, 95 empty bands): 23 s on 16 vCPUs (AMD EPYC).", "Together these used 38 vCPU-minutes."]}}